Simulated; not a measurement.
{"formula": "Cs3Fe2Br9", "space_group": "P6_3/mmc", "property": "altermagnetism and spin splitting", "method": {"name": "r²SCAN+U+rVV10 (U = 2.5 eV on Fe)", "program": "dft", "known_error": "Its classing of a given order agreed with a second analysis for all 137 antiferromagnets in our tests, so it is as sure as the calculated order and structure."}, "notes": ["These values belong to the calculated collinear order, which may well not be the real one, and another order would have others.", "The remaining notes are on the crystal's structure and ground state.", "In our tests on five chlorides and bromides, the gap in r²SCAN with a U was up to 1.5 eV too narrow.", "r²SCAN+U+rVV10 can choose the wrong magnetic order, or give one to a crystal that really has none."], "values": {"is_altermagnet": false, "largest_spin_moment_within_a_sphere_μB": 3.97, "best_other_order_less_best_altermagnet_meV_per_magnetic_atom": -16}, "structure": {"cell": {"a": 7.524, "c": 18.628}, "sites": [["Cs", "2b", 0, 0, 0.25], ["Cs", "4f", "1/3", "2/3", 0.0802], ["Fe", "4f", "1/3", "2/3", 0.6548], ["Br", "6h", 0.5113, 0.0226, 0.25], ["Br", "12k", 0.1715, 0.343, 0.5875]], "relaxed_in": "r²SCAN+U+rVV10 (U = 2.5 eV on Fe)", "starting_structure": "a measured one from the Crystallography Open Database"}, "ground_state": {"method": "r²SCAN+U+rVV10", "program": "dft", "energy_above_hull_meV_per_atom": 0, "magnetic_order": "antiferromagnetic"}, "notes_on_the_results": {"notes": ["In the calculated order, spins are parallel out to 3.55 Å, and opposed in 2/3 of the Fe–Fe pairs at 7.22 Å and in 2/3 at 7.52 Å. The real crystal's pattern can be another.", "It isn't an altermagnet, since a translation takes one spin's atoms to the other's, which makes the two spins' bands the same at every k-point. Of the orders that were searched, the best altermagnet lies 16 meV per Fe higher. That compares the best order of each sort on the structure and k-points of the search's rougher runs, and so leaves out what each gains by relaxing."]}}